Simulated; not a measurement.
{"formula": "Gd3Ni19B10", "space_group": "C2/m", "property": "Mössbauer parameters", "of": {"nucleus": "155Gd"}, "method": {"name": "r²SCAN", "program": "dft", "known_error": "In our tests its isomer shifts missed 17 measured ones by 0.02 mm/s on average, of a range of 0.7."}, "notes": ["The parameters are for atoms at rest. Velocities are for the γ ray of 86.5 keV. The coupling is eQVzz, for the ground level's tabulated quadrupole moment Q of +1270 mb (Stone, IAEA, INDC(NDS)-0833, 2021). A site's number counts its element's sites in the structure's order.", "The isomer shift is against a source in SmPd₃, from the density at the nucleus by a straight line that is fitted to the measured shifts of 17 sites. Thirteen of those sites are in closely related silicides, and none is in an oxide. In our tests on three metals, Vzz was 0.4 to 1.6 times the measured one.", "Spin–orbit coupling is left out, which can move the gradients at and beside Gd. In our tests it moved some heavy elements' by next to nothing, and Bi's in Bi₂Se₃ by over half.", "The gradients are those of the magnetic state, whose order, uneven filling of the orbitals or slight distortion can give a site a gradient or an asymmetry that the structure's symmetry forbids.", "Where the asymmetry is near 1, the signs and Vzz's axis say little.", "The remaining notes are on the crystal's structure and ground state.", "r²SCAN can choose the wrong magnetic order in a metal."], "caution": "The crystal's structure or ground state is in some doubt; see the notes after the results.", "values": {"sites": {"Gd1": {"isomer_shift_mm_per_s": 0.17, "quadrupole_coupling_mm_per_s": 3.38, "Vzz_1e21_V_per_m2": 7.67, "asymmetry": 0.64, "Vzz_axis": "at 14° to its shortest bond (to Ni)"}, "Gd2": {"isomer_shift_mm_per_s": 0.35, "quadrupole_coupling_mm_per_s": 5.54, "Vzz_1e21_V_per_m2": 12.6, "asymmetry": 0.94, "Vzz_axis": "along a (towards a neighbouring Ni)"}}, "mean_isomer_shift_mm_per_s": 0.29}, "structure": {"cell": {"a": 13.064, "b": 8.705, "c": 5.746, "beta": 91.42}, "sites": [["Gd", "2a", 0, 0, 0], ["Gd", "4i", 0.3748, 0, 0.6099], ["Ni", "2c", 0, 0, 0.5], ["Ni", "4i", 0.163, 0, 0.6993], ["Ni", "4i", 0.1843, 0, 0.2697], ["Ni", "4i", 0.3784, 0, 0.1227], ["Ni", "8j", 0.0297, 0.2573, 0.6987], ["Ni", "8j", 0.1285, 0.2501, 0.0739], ["Ni", "8j", 0.2182, 0.2631, 0.6991], ["B", "4g", 0, 0.3804, 0], ["B", "8j", 0.1186, 0.1807, 0.4305], ["B", "8j", 0.2453, 0.1032, 0.9737]], "relaxed_in": "r²SCAN", "starting_structure": "a calculated one from the Materials Project"}, "ground_state": {"method": "r²SCAN", "program": "dft", "energy_above_hull_meV_per_atom": 20, "magnetic_order": "ferromagnetic", "kind_of_order_is_decided_in_this_method": false}, "notes_on_the_results": {"notes": ["No hyperfine field is given, since in our tests at Eu and Gd its contact part was 3 to 8 times the whole measured field.", "The remaining notes are on the crystal's structure and ground state.", "The magnetic order is undecided, since the lowest states are too close to rank with confidence."]}, "run_times": {"this_property": ["r²SCAN single point with electric field gradients, 2 runs (32 atoms, spin-polarised): 2.5 min (189 k-points) and 5.3 min (288 k-points) on 16 vCPUs (AMD EPYC)."]}}